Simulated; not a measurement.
{"formula": "ScNi5Al7", "space_group": "Imm2", "property": "Bader charges", "method": {"name": "r²SCAN, with Bader's analysis of the density", "program": "our DFT code", "known_error": "In our tests on over 100 crystals, our DFT code's and VASP's mean charges of an element differed by 0.01 e in the median, and by about 0.3 e at most, in perchlorates, where our DFT code's match a calculation with all the electrons."}, "notes": ["Sites are numbered by element in the order of the structure's list, and are given only where an element's atoms differ by 0.05 e or more.", "A Bader charge is not an oxidation state: in a salt it's usually smaller, and in an alloy it also counts how the atoms share the space.", "Our own script averages the atoms' charges, and gives any maximum of the density on a bond between two like atoms of a non-metal or metalloid to those atoms.", "Electrons between the atoms, as in an electride, count as an atom's unless the density has a maximum there."], "values": {"mean_charges_e": {"Sc": 1.52, "Ni": -2.08, "Al": 1.27}, "charges_of_unlike_sites_e": {"Ni1": -1.46, "Ni2": -2.23, "Al1": 1.01, "Al2": 1.09, "Al3": 1.56, "Al4": 1.41, "Al5": 1.2}, "mean_basin_volumes_Å3": {"Sc": 11.2, "Ni": 19.6, "Al": 9.3}}, "structure": {"cell": {"a": 4.908, "b": 8.495, "c": 8.335}, "sites": [["Sc", "2a", 0, 0, 0], ["Ni", "2b", 0, 0.5, 0.2725], ["Ni", "8e", 0.2483, 0.2594, 0.7484], ["Al", "2a", 0, 0, 0.3465], ["Al", "2a", 0, 0, 0.667], ["Al", "2b", 0, 0.5, 0.7254], ["Al", "4d", 0, 0.2972, 0.4888], ["Al", "4d", 0, 0.3425, 0.0147]], "relaxed_in": "r²SCAN", "starting_structure": "a calculated one from the Alexandria database"}, "ground_state": {"method": "r²SCAN", "program": "our DFT code", "energy_above_hull_meV_per_atom": 60, "magnetic_order": "none"}, "run_times": {"this_property": ["Our DFT code, r²SCAN single point with Bader charges (13 atoms, 500 k-points): 22 s on 16 vCPUs (AMD EPYC)."]}}